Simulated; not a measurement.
{"formula": "In6WO12", "space_group": "R-3", "property": "barrier to an ion's migration", "of": {"ion": "O", "charge": -2, "mechanism": "vacancy", "path": "the easiest"}, "method": {"name": "HSE06 in a supercell, on paths from nudged elastic bands in the learned potential PET-MAD", "program": "The DFT code, with UPET 0.3.1 and ASE 3.30 for the paths", "known_error": "In our tests on 21 barriers of charged defects in insulators, nearly all of them vacancies, HSE06 missed the measured one by 0.16 eV on average and was too low in 17, where r²SCAN missed by 0.13 eV."}, "notes": ["The barrier is the least energy, above the lowest form of one isolated vacancy, at which the hops that were found join into an endless path. The energy to make the vacancy, its binding to other defects, and zero-point motion are left out.", "The supercell has 57 atoms and repeats every 9.0 Å, with the crystal's lattice held. The vacancy is made by removing O²⁻, against a uniform background charge, so no polaron goes with it. The lattice is r²SCAN's, and HSE06's own could give another barrier. The potential has no notion of charge, so its own energies may be those of another charge.", "The potential's own figures come from structures that the learned potential PET-MAD relaxed and DFT didn't. The potential was trained on r²SCAN, and has no notion of charge.", "HSE06 samples the supercell's whole zone with one special k-point.", "An element's sites are numbered in the order in which the structure lists them.", "The search follows a limited number of forms and hops, and can miss a lower path.", "Fixed settings of the search for hops, unless a run says otherwise: BFGS relaxes the defect's forms to 0.015 eV/Å or for 150 steps, whichever comes first. Each hop is first relaxed halfway along, in up to 5 of the roomiest ways past the atoms in between. Only hops that may bear on a barrier, and a few more, get a band, by one of those ways. Another way gets one only if its middle lies below that band's top, so a lower way can be missed. A band starts with 5 to 9 images between its ends, and has springs of 1 eV/Å² and the improved tangent. FIRE moves it to 0.3 eV/Å or for 25 steps, and then, with its top image climbing and looser limits for the others, to 0.04 eV/Å or for 80 steps. A band that passes a resting place is split there. A top image that hasn't settled is then moved on its own, by BFGS. A hop is given up if its ends relax to other places, if over 0.12 eV/Å is left on its top image, or if an atom jumps over 2.2 Å between images. In a larger cell BFGS relaxes each form and saddle to 0.01 eV/Å or for 110 steps, with a saddle kept from moving along its band. Any band still running 120 minutes into the search is stopped, and so is any relaxation at 180 minutes.", "Fixed settings of DFT's correction of a hop: it takes up to 10 quasi-Newton steps, which start from the potential's force constants and move no atom over 0.2 Å. They end once the next is predicted to change the energy by under 0.02 eV, or 0.06 after the last that is allowed, and that change is added. A saddle whose first forces reach 0.15 eV/Å (rms) is also tested by a step off it, if any step is left. HSE06 takes its own such steps after the semilocal functional's, from that one's geometry and force constants wherever it has settled the cell.", "The values leave out spin–orbit coupling.", "The remaining notes are on the crystal's structure and ground state.", "The gap in r²SCAN is typically 20 to 30% too narrow, by our tests."], "caution": "Some of these results are doubtful; see the notes after them.", "values": {"barrier_eV": 0.92, "hops_calculated_in_DFT": [{"between": "O1 and O2", "length_Å": 2.92, "direction": "along ⟨2 −1 2⟩", "saddle_above_the_lowest_form_eV": 0.92}], "energy_above_the_lowest_form_eV": {"O1": 0.0, "O2": 0.48}, "neighbours_of_the_moving_ion": {"at_the_limiting_saddle": "2 In at 2.03 Å and 1 W at 2.38 Å", "nearest_other_atom_there": "O at 2.55 Å", "nearest_In_there_had_they_not_moved": "1.89 Å", "nearest_In_when_it_is_on_its_lattice_site": "4 at 2.07 to 2.25 Å"}, "by_the_learned_potential_alone": {"barrier_without_size_correction_eV": 1.01, "energies_along_the_limiting_hop_without_size_correction_eV": [0.0, 0.09, 0.12, 1.01, 0.79, 0.52, 0.31], "limiting_hop_bows_by_Å": 0.7}}, "structure": {"cell": {"a": 9.517, "c": 8.951}, "sites": [["In", "18f", 0.0331, 0.2492, 0.6442], ["W", "3a", 0, 0, 0], ["O", "18f", 0.0167, 0.1766, 0.8813], ["O", "18f", 0.0193, 0.2186, 0.3945]], "relaxed_in": "r²SCAN", "starting_structure": "a measured one from the Crystallography Open Database"}, "ground_state": {"method": "r²SCAN", "program": "dft", "energy_above_hull_meV_per_atom": 7, "magnetic_order": "none"}, "notes_on_the_results": {"notes": ["As the potential relaxes it in this supercell, without DFT, the vacancy is lowest at O1. It is 0.30 eV higher at O2.", "The path also needs 2 other kinds of hop, with lower saddles, which this calculation left to the potential. The path that was followed crosses the crystal in the ab plane. With other hops, which only the potential followed here and puts no higher than the limiting one, a path crosses the crystal in all three directions.", "The barrier isn't corrected for the strain between the defect and its periodic copies, which is often worth 0.1 eV. The potential's correction, from a cell of 171 atoms (13.1 Å), wasn't applied, since its energies shift there against each other by up to 0.27 eV, which for an anion's vacancy may come from a change of its charge in the potential, and not from strain. By a sum over point charges, the charge's interaction with its copies makes the barrier too high by about 1.9 eV divided by the static permittivity, which wasn't calculated.", "For comparison, r²SCAN by the DFT code puts the limiting saddle 0.98 eV above the same form of the vacancy, in the same supercell, where HSE06 has 0.92.", "On the vacancy as r²SCAN had relaxed it, HSE06 found forces of 0.19 eV/Å (rms), and took 1 step, which moved atoms by up to 0.05 Å. On the saddle as r²SCAN had relaxed it, HSE06 found forces of 0.19 eV/Å (rms), and took 1 step, which moved atoms by up to 0.06 Å.", "Of 14 candidate hops, the potential has a finished band for 9. With no correction for the cell's size, it has the limiting hop's top at 1.01 eV. The lowest hops that this calculation left to the potential are one from O1 to O1, of 2.78 Å in the ab plane, with its top at 0.14 eV; one from O1 to O1, of 2.66 Å, at 0.27 eV; one from O1 to O2, of 3.07 Å, at 0.64 eV. Those with no finished band include one from O2 to O2, of 3.46 Å in the ab plane, whose roughly relaxed middle lies at 1.62 eV.", "HSE06's barrier was sought only for the easiest path. In the semilocal functional, the easiest path takes 0.98 eV, and joining hops into one network in all three directions takes 0.98 eV, by a calculation that rests partly on structures which only the potential relaxed.", "In the supercell the potential has 1.01 eV for the saddle that limits its own easiest path, and on the same structures, with no atom moved, a second potential, PET-OMat, has 1.03 eV."]}, "run_times": {"this_property": ["HSE06 single point, 8 runs: from 15 s (19 atoms, 3×3×3 k-mesh) to 35 s (56 atoms, 1 k-point, charged cell) on 16 vCPUs (AMD EPYC), summing to 3.6 min.", "r²SCAN single point, 7 runs: from 8 s (19 atoms, 3×3×3 k-mesh) to 29 s (56 atoms, 1 k-point, charged cell) on 4 vCPUs, summing to 2.3 min.", "The learned potential PET-MAD, relaxations and nudged elastic bands for a vacancy's hops, then single points of the smaller cell in PET-OMat (56 atoms, at least 9 paths, minima and saddles relaxed again with 170 atoms): 28 min on 16 vCPUs (AMD EPYC).", "The learned potential PET-MAD, finite-difference Hessian to precondition DFT's steps, 3 runs (56 atoms): 41 to 43 s each on 4 vCPUs (Intel Xeon), summing to 2.1 min.", "Together these used 8.6 vCPU-hours."]}}